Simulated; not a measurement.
{"material": "amorphous Dy₀.₇Y₀.₃O₁.₅ on 3C-SiC", "family": "amorphous insulators on silicon, germanium and other cubic channels", "design": {"channel": "3C-SiC", "host": "Dy", "guest": "Y", "share": 0.3, "nitrogen": 0}, "what": "one cell of amorphous Dy₀.₇Y₀.₃O₁.₅", "formula": "Dy28Y12O60", "method": "Quenched from the melt with the learned potential PET-MAD, which also gave the vibrations, and relaxed with its cell in r²SCAN (our DFT code). The gap with vibrations is from one snapshot, so its difference from the gap at rest is noisy. A gap is at Γ. It passes over one filled level for every 20 anions, and up to as many empty ones that are spread over fewer than ten atoms. The optical permittivity is from r²SCAN in VASP.", "check_against_measurements": {"summary": "This method failed its check, against internal photoemission from one group on 12 channels and photoemission from seven groups on silicon. Between channels, a change in the insulator's conduction edge over the channel's valence edge was 0.68 eV off (root mean square), where 0.5 was allowed and predicting no change gives 0.70. A change of insulator was 0.69 eV off for electrons, against 0.64, and 0.87 for holes, against 0.92. Without silica, both were about twice as far off as predicting no change. Against internal photoemission, the conduction edges of insulators other than silica lay 0.5 eV too low on silicon, on average, and 0.5 eV too high on germanium. Barriers for holes were 0.7 eV too high on average, and Al₂O₃'s and HfO₂'s on silicon 0.9 to 2.3 eV too high. Nine of the alloy channels weren't compared, SiGe among them. The channel's gap, which the barrier for electrons subtracts, is unchecked, as are the density, the permittivity and the bonds.", "properties": {}}, "known_limit": "Where our DFT code holds a lanthanide's 4f shell in the core, it uses pslibrary's PAW files with an added f projector. That projector was set by agreement with VASP, so a repeat in VASP isn't wholly independent.", "caveats": ["The learned potential treated Dy as Y. DFT has Dy with its 4f shell in the core, so the edges leave out any 4f levels.", "By our own rule, a cell is partly crystallised if its cations' strongest Bragg peak is over half a perfect crystal's. Glassy ones have 0.15 to 0.4 of it, and some lie between.", "The hybrid's gaps of these glasses can miss those of real films by about 2 eV either way. Silica's is 9.9 eV against a measured 8.9 (Afanas'ev and Stesmans, 2000)."], "quench_ps": 13.8, "partly_crystallised": true, "density_g_cm3": 7.211, "optical_permittivity_zz": 3.808, "gap_ev": {"r2scan": 3.809, "hse06": 4.779, "dielectric_dependent_pbe0": 5.622, "dielectric_dependent_pbe0_with_vibrations": 5.151}, "cations": {"Dy": {"anions_around": 6.214, "median_bond_angstrom": 2.284}, "Y": {"anions_around": 6.0, "median_bond_angstrom": 2.256}}, "largest_force_left_ev_angstrom": 0.035, "structure_from_learned_potential": {"lattice_angstrom": [[11.488, 0.0, 0.0], [0.0, 11.488, 0.0], [0.0, 0.0, 11.488]], "sites_fractional": [["O", 0.3566, 0.5074, 0.6205], ["Y", 0.6441, 0.0822, 0.1507], ["O", 0.3455, 0.7669, 0.6403], ["O", 0.5948, 0.7094, 0.2089], ["Dy", 0.9177, 0.1705, 0.0079], ["Y", 0.7794, 0.4832, 0.5621], ["O", 0.5409, 0.2187, 0.2267], ["Dy", 0.3714, 0.5735, 0.7973], ["O", 0.5505, 0.615, 0.7221], ["O", 0.5793, 0.9736, 0.2906], ["Dy", 0.3695, 0.1378, 0.8303], ["O", 0.8433, 0.6331, 0.6761], ["Y", 0.7348, 0.6389, 0.3197], ["O", 0.8722, 0.8203, 0.3625], ["O", 0.513, 0.9798, 0.7871], ["Dy", 0.4528, 0.8159, 0.292], ["Dy", 0.886, 0.315, 0.7726], ["Dy", 0.6315, 0.228, 0.5864], ["O", 0.3856, 0.8975, 0.132], ["Dy", 0.9296, 0.7498, 0.5384], ["O", 0.3308, 0.923, 0.4299], ["O", 0.0697, 0.0952, 0.3629], ["Y", 0.0062, 0.705, 0.2324], ["Dy", 0.1774, 0.0359, 0.5154], ["O", 0.5663, 0.803, 0.4824], ["O", 0.2727, 0.2548, 0.9447], ["O", 0.1295, 0.6365, 0.3572], ["O", 0.9482, 0.3499, 0.0936], ["O", 0.0394, 0.0497, 0.0899], ["Y", 0.963, 0.8807, 0.9875], ["Y", 0.9231, 0.003, 0.6961], ["O", 0.5649, 0.0587, 0.5204], ["Dy", 0.5185, 0.573, 0.0733], ["O", 0.7308, 0.4629, 0.2188], ["O", 0.2219, 0.3759, 0.1573], ["O", 0.0772, 0.7898, 0.8571], ["O", 0.2843, 0.9814, 0.9211], ["O", 0.2964, 0.0259, 0.6744], ["O", 0.7553, 0.2342, 0.9073], ["Y", 0.7133, 0.7916, 0.0741], ["Dy", 0.1981, 0.6871, 0.0116], ["Dy", 0.4569, 0.8736, 0.9542], ["Dy", 0.8529, 0.3244, 0.2552], ["O", 0.6294, 0.9596, 0.006], ["O", 0.4951, 0.2878, 0.46], ["O", 0.7488, 0.3165, 0.4441], ["Y", 0.1231, 0.3834, 0.979], ["O", 0.9344, 0.4764, 0.8694], ["Dy", 0.3483, 0.3303, 0.5621], ["Dy", 0.924, 0.2081, 0.4957], ["O", 0.3296, 0.7457, 0.8788], ["O", 0.8373, 0.9188, 0.1259], ["O", 0.8163, 0.1568, 0.1774], ["O", 0.5761, 0.722, 0.9552], ["O", 0.4458, 0.4548, 0.9388], ["O", 0.4751, 0.2593, 0.7109], ["O", 0.0555, 0.5819, 0.0917], ["Dy", 0.7047, 0.6427, 0.8221], ["Dy", 0.4545, 0.9269, 0.6044], ["O", 0.0243, 0.25, 0.879], ["O", 0.2308, 0.4091, 0.4178], ["O", 0.6273, 0.537, 0.4477], ["Dy", 0.4914, 0.6324, 0.5439], ["O", 0.7921, 0.1434, 0.6691], ["O", 0.3076, 0.1446, 0.2063], ["Y", 0.2274, 0.0007, 0.104], ["O", 0.107, 0.8268, 0.1231], ["Dy", 0.2252, 0.7387, 0.4967], ["Y", 0.9299, 0.0078, 0.2639], ["O", 0.3427, 0.6436, 0.1228], ["Y", 0.7063, 0.9389, 0.452], ["O", 0.9451, 0.3843, 0.6], ["O", 0.0033, 0.3311, 0.3653], ["O", 0.8137, 0.8834, 0.6064], ["Dy", 0.8629, 0.5197, 0.0426], ["O", 0.0888, 0.6306, 0.6015], ["O", 0.7033, 0.3801, 0.7044], ["Dy", 0.5861, 0.3824, 0.3257], ["O", 0.3702, 0.6642, 0.3904], ["Dy", 0.0188, 0.6162, 0.7816], ["O", 0.8706, 0.0112, 0.8788], ["O", 0.0901, 0.8702, 0.5849], ["O", 0.6864, 0.5044, 0.9557], ["O", 0.2843, 0.1809, 0.4551], ["O", 0.1834, 0.5426, 0.8715], ["Dy", 0.5955, 0.3519, 0.8662], ["Dy", 0.2282, 0.8669, 0.7686], ["Dy", 0.0606, 0.4861, 0.4731], ["Dy", 0.2851, 0.5319, 0.2666], ["O", 0.4542, 0.4471, 0.2086], ["Dy", 0.1752, 0.2538, 0.3073], ["O", 0.8358, 0.6657, 0.1654], ["O", 0.0393, 0.1246, 0.617], ["O", 0.8232, 0.077, 0.4038], ["O", 0.8897, 0.5823, 0.4287], ["Y", 0.4415, 0.1129, 0.3608], ["Dy", 0.3897, 0.2895, 0.0913], ["O", 0.5211, 0.1856, 0.9561], ["Dy", 0.6741, 0.0654, 0.8553], ["O", 0.8385, 0.7308, 0.9354]]}, "structure_after_r2scan": {"lattice_angstrom": [[11.287, 0.039, 0.059], [0.039, 11.677, -0.469], [0.059, -0.469, 11.511]], "sites_fractional": [["O", 0.3602, 0.512, 0.6236], ["Y", 0.6775, 0.0642, 0.1838], ["O", 0.3465, 0.7748, 0.6372], ["O", 0.5884, 0.6999, 0.2145], ["Dy", 0.9269, 0.183, 0.992], ["Y", 0.7754, 0.4841, 0.5616], ["O", 0.5531, 0.2041, 0.2307], ["Dy", 0.3795, 0.5762, 0.8028], ["O", 0.5565, 0.6224, 0.7228], ["O", 0.5713, 0.9564, 0.2899], ["Dy", 0.3707, 0.1366, 0.826], ["O", 0.8414, 0.6394, 0.6767], ["Y", 0.7289, 0.6366, 0.3266], ["O", 0.8537, 0.7948, 0.375], ["O", 0.5163, 0.9777, 0.7879], ["Dy", 0.439, 0.8054, 0.2885], ["Dy", 0.8885, 0.3214, 0.7616], ["Dy", 0.6323, 0.2302, 0.5828], ["O", 0.3665, 0.8733, 0.1221], ["Dy", 0.9223, 0.7478, 0.5487], ["O", 0.3229, 0.913, 0.4309], ["O", 0.0748, 0.0972, 0.3647], ["Y", 0.999, 0.7096, 0.2357], ["Dy", 0.1799, 0.0386, 0.5186], ["O", 0.568, 0.8008, 0.4813], ["O", 0.277, 0.2522, 0.951], ["O", 0.1223, 0.6353, 0.3568], ["O", 0.9567, 0.3595, 0.0897], ["O", 0.0414, 0.0523, 0.0686], ["Y", 0.9488, 0.883, 0.9792], ["Y", 0.9253, 0.0184, 0.6887], ["O", 0.5633, 0.0598, 0.5175], ["Dy", 0.5182, 0.5631, 0.0778], ["O", 0.7296, 0.4609, 0.2195], ["O", 0.2231, 0.3648, 0.1657], ["O", 0.0776, 0.788, 0.8639], ["O", 0.2926, 0.9848, 0.9199], ["O", 0.2934, 0.0229, 0.6766], ["O", 0.7629, 0.2376, 0.8942], ["Y", 0.7035, 0.786, 0.0868], ["Dy", 0.2015, 0.6975, 0.0213], ["Dy", 0.4597, 0.8696, 0.9504], ["Dy", 0.8624, 0.3354, 0.2515], ["O", 0.6265, 0.9642, 0.0191], ["O", 0.4971, 0.2883, 0.4597], ["O", 0.7511, 0.3153, 0.4378], ["Y", 0.1402, 0.3894, 0.9861], ["O", 0.9037, 0.495, 0.8565], ["Dy", 0.3493, 0.3342, 0.5673], ["Dy", 0.9221, 0.2051, 0.4836], ["O", 0.3241, 0.7482, 0.8775], ["O", 0.8285, 0.9192, 0.1371], ["O", 0.8397, 0.1665, 0.1673], ["O", 0.5688, 0.7131, 0.9641], ["O", 0.4427, 0.4584, 0.9284], ["O", 0.4729, 0.2589, 0.7086], ["O", 0.0573, 0.5879, 0.089], ["Dy", 0.7113, 0.6223, 0.8293], ["Dy", 0.4577, 0.9292, 0.6014], ["O", 0.0312, 0.2703, 0.871], ["O", 0.2366, 0.4092, 0.4214], ["O", 0.624, 0.5348, 0.4499], ["Dy", 0.4883, 0.6386, 0.5489], ["O", 0.8037, 0.1587, 0.6426], ["O", 0.3147, 0.1373, 0.2057], ["Y", 0.2278, 0.9986, 0.0988], ["O", 0.0892, 0.8404, 0.1364], ["Dy", 0.2203, 0.7448, 0.4955], ["Y", 0.9524, 0.0199, 0.2405], ["O", 0.3362, 0.6343, 0.1319], ["Y", 0.7107, 0.931, 0.4457], ["O", 0.9483, 0.3912, 0.5964], ["O", 0.009, 0.3277, 0.3647], ["O", 0.8124, 0.8973, 0.6035], ["Dy", 0.8614, 0.5145, 0.0437], ["O", 0.0902, 0.6408, 0.6052], ["O", 0.7009, 0.3875, 0.7054], ["Dy", 0.5882, 0.3779, 0.326], ["O", 0.3676, 0.6608, 0.3932], ["Dy", 0.0229, 0.6154, 0.784], ["O", 0.8707, 0.0159, 0.874], ["O", 0.0822, 0.8811, 0.5923], ["O", 0.68, 0.4982, 0.9665], ["O", 0.2876, 0.1786, 0.4595], ["O", 0.1831, 0.5446, 0.8755], ["Dy", 0.5938, 0.3483, 0.8634], ["Dy", 0.2259, 0.8666, 0.7702], ["Dy", 0.06, 0.4892, 0.475], ["Dy", 0.2824, 0.5259, 0.2694], ["O", 0.4566, 0.4356, 0.2046], ["Dy", 0.1835, 0.2521, 0.3147], ["O", 0.8284, 0.6633, 0.1662], ["O", 0.0399, 0.1382, 0.6111], ["O", 0.8139, 0.0681, 0.3718], ["O", 0.8858, 0.5709, 0.4309], ["Y", 0.4479, 0.1091, 0.3616], ["Dy", 0.3971, 0.2721, 0.0994], ["O", 0.5229, 0.1911, 0.9469], ["Dy", 0.6664, 0.0657, 0.8754], ["O", 0.8282, 0.7369, 0.9407]]}, "run_times": ["r²SCAN and HSE06 on the channel's crystal in our DFT code (8 atoms): 9 s on 16 vCPUs (AMD EPYC).", "melt, quench and vibrations of the glass with PET-MAD, 6 runs (100 atoms): 1,499 to 1,558 s each on 4 vCPUs (AMD EPYC).", "r²SCAN relaxation of the glass in our DFT code, 6 runs (100 atoms): 156 to 472 s each on 16 vCPUs (Intel Xeon).", "levels of the glass in our DFT code, once with HSE06 and twice with dielectric-dependent PBE0, 6 runs (100 atoms): 427 to 939 s each on 16 vCPUs (Intel Xeon).", "melt and quench of the insulator on the channel with PET-MAD, 10 runs (225 atoms): 623 to 1,046 s each on 16 vCPUs (AMD EPYC, Intel Xeon).", "r²SCAN relaxation of the stack in our DFT code, 10 runs (225 atoms): 120 to 270 s each on 16 vCPUs (AMD EPYC, Intel Xeon)."]}